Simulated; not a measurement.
{"material": "amorphous SiO₂/largely crystalline HfO₂ with an oxide layer of 75% P and 25% Pa", "family": "dipole layers between amorphous silica and largely crystalline hafnia", "design": {"dopant": "P", "codopant": "Pa", "share": 25}, "added_cations_1e14_per_cm2": {"P": 5.44, "Pa": 1.81}, "method": "Learned potentials made this structure. NEP89 quenched the two films, and PET-MAD relaxed them, and then, with every mass set to 25 u, melted the middle of the stack at 5000 K, held it at 3200 K for 4.5 ps, cooled it to 1400 K in 9 ps and then to 100 K, and relaxed it. r²SCAN at 500 eV (PAW, Γ point, dipole correction) then relaxed it for up to 12 steps, towards 0.12 eV/Å. Atoms tagged 0 stayed where the potentials put them, and those tagged 2 moved as one body. The undoped stacks' and crystalline oxides' values were calculated beforehand in the DFT code, with the same PAW files. A threshold shift is the vacuum step of a blank, which is the same stack with a layer of HfO₂, less this stack's. In trials with P alone, no chain of bonds joined the silica to the hafnia in 3 of 16 cells. The shift of such a cell is that of two separate faces with the oxide between them, and not of a bonded gate stack.", "check_against_measurements": "This method missed its check: for six elements, differences between mean shifts were 0.32 V off, where 0.25 was allowed and predicting no change gives 0.44. That supports a large change's direction, and not its size. The other quantities are unchecked. No measured shift was compared for P. No measured shift was compared for Pa.", "limits": "There is no silicon channel, gate metal or fixed charge, and the layer was put at the interface by hand. The potentials have no explicit long-range electrostatics. PET-MAD's energies favour large dipoles more than r²SCAN's do, so it probably exaggerates differences between layers. The slab's free faces can set its gap. The melt's height is fixed by an assumed volume for each oxide, which the added thickness mostly repeats.", "note": "This is one small glass. Its step scatters from glass to glass by 0.6 to 1.2 V, depending on the layer, so only the mean of many is a prediction. A state's shares are as the DFT code divides it among the atoms, and another division would give other shares.", "zero_of_the_shifts": "The blank only adds HfO₂ to HfO₂, which should shift nothing, yet its vacuum step lies 0.26 ± 0.05 V from that of the stack with no layer, for an unknown cause. So the zero of these shifts is unsure by about that much, and those from the blank were mostly more negative than the measured ones.", "threshold_shift_of_all_cells_V": {"mean": -0.594, "standard_error": 0.094, "cells": 126, "mean_from_the_stack_with_no_layer": -0.326}, "r2SCAN": {"vacuum_step_hafnia_less_silica_eV": -0.66, "slab_gap_eV": 2.818, "highest_filled_state_shares": {"O": 0.95, "Si": 0.0, "Hf": 0.05, "Pa": 0.0, "P": 0.0}, "lowest_empty_state_shares": {"O": 0.1, "Si": 0.0, "Hf": 0.0, "Pa": 0.9, "P": 0.0}, "threshold_shift_V": -1.131, "largest_force_left_eV_per_angstrom": 0.069, "dopants": {"P": {"effective_coordination_number": 3.89, "oxygen_bond_angstrom": 1.536, "share_of_its_oxygens_on_Si": 0.27, "share_of_its_oxygens_on_Hf": 0.45}, "Pa": {"effective_coordination_number": 5.44, "oxygen_bond_angstrom": 2.145, "share_of_its_oxygens_on_Si": 0.25, "share_of_its_oxygens_on_Hf": 0.5}}, "Si_O_Si_bridges": 42, "oxygens_on_one_Si": 12, "O_O_bonds": 0}, "structure_from_the_learned_potentials": {"cell_angstrom": [10.5, 10.5, 30.0], "elements": "O O Si O Si O Si O O O O Si O Si O O Si O O O O O O Si O O O O Si O O O Si Si Si O O Si O O Si O Si O O Si Si O O Si O Si Si O Si Si O O O O O O O O O O O Si O O Si Si Hf O O Hf O Hf Hf O O O O O O Hf O Hf O O O O O Hf Hf O Hf Hf O O Hf Hf O O Hf Hf Hf O O Hf O Hf O O O O O O Hf Hf O O O Hf O Hf O O O O O O O O O O O O Hf O O O Hf Hf Pa O O O O O O O O O P O O O P O O Pa P O O O O P O P O P", "tags": "1110001100010010101011111100111101111010010011000101000010111001101101012222221122122222112122221221112112112121112222121212112111211111211211211111111111111111111111111111", "positions_angstrom": [[6.533, 2.55, 10.571], [3.441, 6.129, 9.744], [8.513, 8.118, 11.423], [10.055, 2.446, 9.034], [4.059, 4.326, 6.084], [10.076, 6.903, 7.876], [5.182, 7.448, 13.496], [8.268, 1.728, 12.845], [9.13, 8.247, 5.997], [6.52, 6.773, 7.839], [8.006, 0.011, 5.929], [4.913, 9.257, 10.828], [5.602, 4.932, 6.018], [1.937, 6.441, 5.776], [1.089, 7.471, 9.804], [5.473, 0.71, 6.666], [6.949, 5.544, 12.136], [7.048, 4.171, 8.071], [7.561, 7.024, 12.121], [9.766, 10.467, 7.782], [8.951, 0.644, 10.353], [5.571, 8.096, 9.941], [3.611, 9.776, 9.946], [3.057, 0.824, 9.526], [4.77, 3.985, 9.6], [9.966, 7.696, 12.011], [3.003, 5.303, 5.238], [2.064, 6.485, 7.401], [9.018, 0.525, 11.968], [7.768, 4.364, 12.876], [2.031, 3.784, 9.452], [5.58, 5.952, 12.975], [3.913, 1.186, 6.51], [10.193, 7.661, 13.649], [6.355, 3.924, 9.604], [5.861, 0.011, 11.156], [2.67, 0.395, 13.305], [9.46, 9.825, 6.292], [6.86, 5.129, 10.576], [7.665, 1.368, 8.124], [1.809, 9.397, 6.033], [8.156, 8.008, 9.834], [6.841, 5.403, 7.015], [6.835, 9.361, 8.042], [0.634, 8.938, 14.026], [0.879, 2.76, 9.996], [6.793, 7.977, 8.898], [0.389, 10.054, 5.508], [3.007, 0.001, 5.801], [5.402, 1.582, 11.238], [3.948, 2.685, 5.792], [3.372, 4.651, 9.131], [1.074, 7.456, 8.236], [0.328, 6.162, 5.471], [9.141, 1.09, 8.798], [9.542, 6.713, 6.349], [0.886, 0.742, 15.506], [3.537, 4.511, 7.565], [4.055, 1.723, 10.402], [4.901, 1.695, 12.828], [0.436, 3.418, 11.399], [3.166, 1.264, 7.956], [1.465, 8.93, 7.596], [0.061, 0.451, 12.484], [4.534, 8.323, 12.194], [2.218, 7.992, 5.271], [8.267, 9.573, 12.138], [8.504, 3.147, 13.666], [8.254, 5.712, 6.236], [1.584, 1.242, 10.039], [6.946, 0.243, 7.172], [1.296, 9.99, 12.932], [9.749, 8.642, 24.325], [2.746, 2.145, 22.756], [7.994, 4.549, 24.751], [7.998, 0.735, 23.236], [9.744, 2.147, 22.753], [4.496, 0.735, 23.239], [2.684, 6.975, 20.542], [10.181, 8.947, 20.196], [2.746, 7.393, 22.74], [0.997, 9.787, 24.757], [7.992, 6.155, 21.186], [8.0, 9.791, 24.757], [9.748, 4.866, 22.937], [6.248, 8.644, 24.329], [6.246, 10.12, 22.947], [0.999, 5.98, 23.219], [4.447, 6.241, 21.121], [0.662, 6.812, 18.742], [4.494, 9.79, 24.762], [1.742, 3.429, 17.212], [9.752, 7.393, 22.737], [2.748, 3.398, 24.338], [6.247, 3.402, 24.333], [7.995, 2.105, 24.708], [2.555, 2.106, 20.632], [9.746, 3.399, 24.335], [9.749, 10.12, 22.941], [9.451, 4.883, 19.376], [4.231, 10.003, 18.855], [0.951, 4.745, 18.473], [4.499, 2.103, 24.713], [2.822, 9.889, 17.192], [6.283, 7.0, 20.505], [0.997, 0.734, 23.235], [7.0, 9.184, 18.287], [0.952, 6.231, 21.138], [0.997, 7.344, 24.695], [9.833, 0.369, 19.889], [0.998, 4.543, 24.753], [9.649, 7.063, 20.356], [4.376, 5.787, 16.659], [8.022, 0.702, 21.019], [6.247, 4.866, 22.931], [8.0, 7.351, 24.69], [6.242, 2.146, 22.752], [2.749, 4.863, 22.939], [9.717, 0.05, 16.475], [7.998, 5.984, 23.217], [6.041, 0.63, 18.971], [4.499, 4.547, 24.753], [7.908, 7.686, 19.294], [2.747, 8.642, 24.327], [0.585, 0.215, 18.183], [1.343, 8.563, 17.789], [0.993, 2.1, 24.71], [2.728, 8.686, 19.57], [7.924, 3.645, 17.757], [9.935, 4.576, 16.681], [6.249, 7.396, 22.738], [3.171, 1.335, 18.87], [1.033, 0.926, 20.998], [4.461, 1.173, 21.099], [2.283, 5.87, 12.257], [10.314, 8.691, 16.646], [4.501, 7.35, 24.69], [4.024, 7.24, 14.63], [6.38, 1.702, 20.554], [2.747, 10.118, 22.944], [9.48, 2.093, 16.586], [1.684, 3.724, 19.988], [4.498, 5.982, 23.218], [2.547, 7.331, 11.044], [1.18, 4.443, 13.254], [5.587, 6.066, 18.784], [4.545, 3.789, 18.294], [1.912, 9.034, 11.839], [8.083, 10.036, 15.179], [6.336, 8.376, 14.219], [9.533, 2.446, 19.332], [2.612, 5.173, 15.002], [8.727, 7.75, 14.407], [7.35, 3.488, 20.117], [7.632, 8.573, 15.121], [7.4, 8.054, 16.512], [3.043, 5.771, 18.795], [8.567, 10.442, 18.21], [3.254, 6.345, 15.684], [5.244, 9.262, 17.403], [3.815, 1.723, 15.084], [2.242, 1.449, 16.863], [3.512, 1.683, 13.616], [10.076, 3.265, 13.956], [7.958, 3.462, 15.246], [0.175, 6.187, 13.99], [2.322, 7.232, 16.468], [8.921, 3.479, 16.497], [5.624, 8.785, 19.959], [4.432, 5.255, 18.203], [2.748, 2.874, 13.086], [8.578, 3.612, 19.229]]}, "structure_after_r2SCAN": {"cell_angstrom": [10.5, 10.5, 30.0], "elements": "O O Si O Si O Si O O O O Si O Si O O Si O O O O O O Si O O O O Si O O O Si Si Si O O Si O O Si O Si O O Si Si O O Si O Si Si O Si Si O O O O O O O O O O O Si O O Si Si Hf O O Hf O Hf Hf O O O O O O Hf O Hf O O O O O Hf Hf O Hf Hf O O Hf Hf O O Hf Hf Hf O O Hf O Hf O O O O O O Hf Hf O O O Hf O Hf O O O O O O O O O O O O Hf O O O Hf Hf Pa O O O O O O O O O P O O O P O O Pa P O O O O P O P O P", "tags": "1110001100010010101011111100111101111010010011000101000010111001101101012222221122122222112122221221112112112121112222121212112111211111211211211111111111111111111111111111", "positions_angstrom": [[6.516, 2.485, 10.535], [3.447, 6.079, 9.748], [8.474, 8.035, 11.396], [10.055, 2.446, 9.034], [4.059, 4.326, 6.084], [10.076, 6.903, 7.876], [5.051, 7.322, 13.428], [8.19, 1.653, 12.781], [9.13, 8.247, 5.997], [6.52, 6.773, 7.839], [8.006, 0.011, 5.929], [4.864, 9.193, 10.794], [5.602, 4.932, 6.018], [1.937, 6.441, 5.776], [1.091, 7.449, 9.797], [5.473, 0.71, 6.666], [6.856, 5.502, 12.068], [7.048, 4.171, 8.071], [7.411, 7.004, 12.029], [9.766, 10.467, 7.782], [8.938, 0.608, 10.331], [5.547, 8.058, 9.907], [3.559, 9.723, 9.93], [3.035, 0.776, 9.511], [4.745, 3.898, 9.577], [9.888, 7.49, 11.966], [3.003, 5.303, 5.238], [2.064, 6.485, 7.401], [8.992, 0.464, 11.94], [7.676, 4.322, 12.804], [2.019, 3.744, 9.425], [5.459, 5.841, 12.882], [3.913, 1.186, 6.51], [10.126, 7.499, 13.602], [6.331, 3.865, 9.572], [5.837, -0.07, 11.115], [2.653, 0.268, 13.2], [9.46, 9.825, 6.292], [6.812, 5.086, 10.515], [7.665, 1.368, 8.124], [1.809, 9.397, 6.033], [8.161, 7.982, 9.8], [6.841, 5.403, 7.015], [6.835, 9.361, 8.042], [0.461, 8.852, 13.966], [0.884, 2.714, 9.976], [6.793, 7.977, 8.898], [0.389, 10.054, 5.508], [3.007, 0.001, 5.801], [5.396, 1.506, 11.21], [3.948, 2.685, 5.792], [3.366, 4.608, 9.131], [1.074, 7.456, 8.236], [0.328, 6.162, 5.471], [9.141, 1.09, 8.798], [9.542, 6.713, 6.349], [0.833, 0.492, 15.41], [3.537, 4.511, 7.565], [4.036, 1.656, 10.398], [4.895, 1.592, 12.799], [0.453, 3.332, 11.394], [3.166, 1.264, 7.956], [1.465, 8.93, 7.596], [0.032, 0.422, 12.464], [4.438, 8.231, 12.132], [2.218, 7.992, 5.271], [8.288, 9.494, 12.11], [8.379, 3.085, 13.583], [8.254, 5.712, 6.236], [1.563, 1.192, 10.013], [6.946, 0.243, 7.172], [1.218, 9.907, 12.924], [9.613, 8.011, 24.112], [2.609, 1.514, 22.543], [7.858, 3.918, 24.539], [7.861, 0.103, 23.024], [9.607, 1.516, 22.54], [4.36, 0.103, 23.027], [2.58, 6.345, 20.344], [10.227, 8.386, 19.7], [2.609, 6.761, 22.527], [0.861, 9.155, 24.544], [7.872, 5.573, 20.968], [7.864, 9.16, 24.545], [9.611, 4.234, 22.724], [6.111, 8.012, 24.116], [6.109, 9.488, 22.735], [0.862, 5.349, 23.007], [4.335, 5.616, 20.921], [0.527, 6.235, 18.519], [4.357, 9.159, 24.55], [1.592, 2.966, 16.95], [9.616, 6.762, 22.524], [2.611, 2.767, 24.125], [6.11, 2.77, 24.12], [7.858, 1.474, 24.496], [2.408, 1.522, 20.468], [9.609, 2.768, 24.122], [9.612, 9.488, 22.728], [9.324, 4.335, 19.277], [4.093, 9.436, 18.754], [0.825, 4.202, 18.27], [4.362, 1.472, 24.5], [2.634, 9.442, 17.169], [6.162, 6.432, 20.322], [0.861, 0.102, 23.022], [6.874, 8.702, 18.149], [0.826, 5.632, 20.916], [0.86, 6.713, 24.483], [9.687, -0.148, 19.696], [0.861, 3.912, 24.54], [9.532, 6.492, 20.14], [4.352, 5.626, 16.489], [7.882, 0.082, 20.816], [6.111, 4.235, 22.719], [7.863, 6.719, 24.478], [6.106, 1.514, 22.54], [2.612, 4.232, 22.726], [9.661, -0.292, 16.336], [7.861, 5.352, 23.005], [5.941, 0.076, 18.793], [4.362, 3.916, 24.541], [7.809, 7.22, 19.176], [2.61, 8.01, 24.115], [0.459, -0.062, 18.022], [1.081, 8.161, 17.834], [0.856, 1.469, 24.497], [2.641, 8.092, 19.476], [7.728, 3.22, 17.657], [9.769, 4.132, 16.633], [6.113, 6.765, 22.526], [3.16, 0.868, 18.728], [0.908, 0.315, 20.8], [4.333, 0.523, 20.902], [2.163, 5.729, 12.169], [10.214, 8.33, 16.506], [4.364, 6.718, 24.478], [3.859, 7.118, 14.524], [6.251, 1.118, 20.388], [2.61, 9.486, 22.731], [9.133, 1.69, 16.302], [1.545, 3.107, 19.761], [4.361, 5.351, 23.005], [2.516, 7.242, 11.062], [1.15, 4.305, 13.244], [5.511, 5.471, 18.615], [4.46, 3.333, 17.692], [1.809, 8.914, 11.85], [7.976, 9.744, 15.117], [6.225, 8.196, 14.14], [9.334, 1.909, 19.152], [2.594, 4.972, 14.879], [8.616, 7.494, 14.264], [7.187, 2.938, 20.005], [7.536, 8.293, 15.02], [7.315, 7.665, 16.362], [2.961, 5.19, 18.562], [8.463, 9.951, 18.042], [3.169, 6.167, 15.595], [5.089, 8.706, 17.288], [3.82, 1.44, 15.044], [2.263, 1.015, 16.755], [3.509, 1.527, 13.58], [9.938, 3.265, 13.874], [7.759, 3.318, 15.134], [0.21, 6.078, 13.994], [2.197, 6.934, 16.422], [8.692, 3.114, 16.38], [5.503, 8.229, 19.814], [4.354, 4.784, 17.89], [2.736, 2.747, 13.135], [8.409, 3.101, 19.11]]}, "run_times": ["melt and quench of 2 cells with the learned potential PET-MAD, 64 runs (172 atoms): 2,131 to 17,304 s each on 4 vCPUs (AMD EPYC, Intel Xeon).", "r²SCAN relaxation, 128 runs (172 atoms): 285 to 2,963 s each on 16 vCPUs (AMD EPYC, Intel Xeon).", "HSE06 single point, 4 runs (172 atoms): 396 to 627 s each on 16 vCPUs (AMD EPYC)."]}